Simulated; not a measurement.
{"formula": "ScInSe3", "space_group": "Cmc2_1", "property": "one free layer's structure and bands, and the energy to peel it off the crystal", "method": {"name": "r²SCAN+rVV10, with HSE06 for the gap that is marked so", "program": "dft", "known_error": "In our tests its exfoliation energies lay within the wide scatter of measurements for three crystals and 35% under the one measurement for a fourth, the gaps of 11 monolayers were on average a fifth narrower than tunnelling spectra give on a substrate (which itself narrows them), and the ionisation energies of three dichalcogenides were within 0.15 eV of the usual values on a substrate, so that with the narrow gaps their affinities came out 0.4 to 0.6 eV too large, while wide-gap BN's ionisation energy was 1.5 eV too small. Those tests were all without HSE06."}, "notes": ["The layer's values leave out spin–orbit coupling.", "The shortest contact between the crystal's layers is Se–Se.", "The layer was relaxed with about 14 Å of vacuum between its images, keeping its symmetry, and wasn't tested for distortions or unstable vibrations. Its cell is converged to about 0.3% by its stress, with any steps made between relaxations in fixed cells.", "The space group and the ground state are the bulk crystal's, as are the sizes of the errors in the later notes, though their warnings about the method hold for the layer too."], "caution": "Some of these results are doubtful; see the notes after them.", "values": {"exfoliation_energy_meV_per_Å2": 15.7, "exfoliation_energy_meV_per_atom": 42, "exfoliation_energy_from_a_better_stacking_meV_per_Å2": 17.1, "layer_band_gap_eV": 1.2, "layer_gap_is_direct": false, "layer_least_direct_gap_eV": 1.68, "layer_valence_top_at": "Γ", "layer_conduction_bottom_at": "S", "layer_band_gap_hse06_eV": 1.68, "layer_ionisation_energy_eV": 6.56, "layer_electron_affinity_eV": 5.36, "layer_magnetic_order": "none", "layer_thickness_between_outermost_nuclei_Å": 6.38, "layer_strain_when_freed_percent": {"least": -0.2, "greatest": 0.1}, "layer_spacing_in_the_crystal_Å": 9.6, "shortest_contact_between_layers_Å": 3.82}, "structure": {"free_layer": {"layer_group_in_its_standard_setting": "pm2_1n", "cell": {"a": 3.875, "b": 6.859, "gamma": 90.0}, "columns": ["element", "x", "y", "height_Å"], "atoms": [["Sc", 0.5, 0.5075, -1.624], ["Sc", 0.0, 0.0075, 1.624], ["In", 0.0, 0.9923, -2.111], ["In", 0.5, 0.4923, 2.111], ["Se", 0.5, 0.1918, -3.188], ["Se", 0.0, 0.6469, -3.146], ["Se", 0.5, 0.8504, -0.081], ["Se", 0.0, 0.3504, 0.081], ["Se", 0.5, 0.1469, 3.146], ["Se", 0.0, 0.6918, 3.188]], "relaxed_in": "r²SCAN+rVV10"}, "bulk_crystal": {"cell": {"a": 3.884, "b": 19.191, "c": 6.852}, "sites": [["Sc", "4a", 0, 0.1662, 0], ["In", "4a", 0, 0.3608, 0.0144], ["Se", "4a", 0, 0.0838, 0.3145], ["Se", "4a", 0, 0.2454, 0.6566], ["Se", "4a", 0, 0.4135, 0.3617]], "relaxed_in": "r²SCAN+rVV10", "starting_structure": "a calculated one from the Alexandria database"}}, "ground_state": {"method": "r²SCAN+rVV10", "program": "dft", "energy_above_hull_meV_per_atom": 62, "magnetic_order": "none"}, "notes_on_the_results": {"notes": ["By an estimate from runs of rigid layers, the crystal would gain 1.4 meV/Å² by sliding its layers to another stacking.", "Where the edges lie is less sure than the gap, since other valleys may come close.", "In HSE06, by the DFT code, at the same positions and without spin–orbit coupling, the layer's gap is 1.68 eV, indirect by 0.42 eV. The crystal's gap in HSE06 is 1.39 eV.", "The remaining notes are on the crystal's structure and ground state.", "At its size, the gap in r²SCAN+rVV10 is typically 20 to 40% too narrow, by our tests, and can be under half the real one."]}, "run_times": {"this_property": ["r²SCAN+rVV10 single point, 7 runs (10 atoms): from 18 s to 38 s (both of those: 160 k-points) on 4 vCPUs (AMD EPYC), summing to 2.9 min.", "r²SCAN+rVV10 single point, 20 runs (10 atoms, 160 k-points): 6 to 16 s each on 16 vCPUs, summing to 3.8 min.", "r²SCAN+rVV10 relaxation in a fixed cell, 4 runs (10 atoms, 40 k-points, cell with vacuum): from 14 s (5 steps) to 18 s (6 steps) on 16 vCPUs (AMD EPYC), summing to 61 s.", "r²SCAN+rVV10 single point with band energies, 2 runs (10 atoms, 24 k-points, cell with vacuum): 13 s (bands at 25 k-points) and 16 s (bands at 45 k-points) on 16 vCPUs (AMD EPYC).", "HSE06 single point with band energies (10 atoms, 30 k-points, bands at 2 k-points): 28 s on 32 vCPUs (AMD EPYC).", "HSE06 single point with band energies (10 atoms, 80 k-points, bands at 1 k-point): 39 s on 16 vCPUs (AMD EPYC).", "Together these used 2.0 vCPU-hours."]}}